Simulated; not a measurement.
{"formula": "PbThCl14", "space_group": "P1", "property": "Bader charges", "method": {"name": "r²SCAN+rVV10, with Bader's analysis of the density", "program": "our DFT code", "known_error": "In our tests on over 100 crystals, our DFT code's and VASP's mean charges of an element differed by 0.01 e in the median, and by about 0.3 e at most, in perchlorates, where our DFT code's match a calculation with all the electrons."}, "notes": ["Sites are numbered by element in the order of the structure's list, and are given only where an element's atoms differ by 0.05 e or more.", "A Bader charge is not an oxidation state: in a salt it's usually smaller, and in an alloy it also counts how the atoms share the space.", "Our own script averages the atoms' charges, and gives any maximum of the density on a bond between two like atoms of a non-metal or metalloid to those atoms.", "The values leave out spin–orbit coupling.", "The remaining notes are on the crystal's structure and ground state.", "DFT overbinds the Cl₃⁻ ion. In our test of the free ion, Cl⁻ and Cl₂ bind by 1.07 eV in CCSD(T), but by 1.50 in r²SCAN and 1.29 in HSE06. So a crystal that holds it can seem more stable than it is, by about that difference for each ion. In our tests on three salts of Br₃⁻ and I₃⁻, which are measured from the solid halogens, r²SCAN and HSE06 differed by under 0.1 eV, against 0.6 to 0.7 for those of F₃⁻.", "The gap of a halide in r²SCAN+rVV10 is typically 25 to 35% too narrow, by our tests."], "caution": "The crystal's structure or ground state is in some doubt; see the notes after the results.", "values": {"mean_charges_e": {"Pb": 1.7, "Th": 2.6, "Cl": -0.31}, "charges_of_unlike_sites_e": {"Cl1": -0.45, "Cl2": -0.29, "Cl3": 0.01, "Cl4": -0.02, "Cl5": -0.4, "Cl6": -0.03, "Cl7": -0.38, "Cl8": -0.09, "Cl9": 0.04, "Cl10": -0.38, "Cl11": -0.6, "Cl12": -0.57, "Cl13": -0.61, "Cl14": -0.53}, "mean_basin_volumes_Å3": {"Pb": 18.9, "Th": 19.7, "Cl": 29.5}}, "structure": {"cell": {"a": 7.11, "b": 7.781, "c": 10.213, "alpha": 101.77, "beta": 90.46, "gamma": 121.82}, "sites": [["Pb", "1a", 0, 0, 0], ["Th", "1a", 0.725, 0.8265, 0.364], ["Cl", "1a", -0.0374, 0.7982, 0.7703], ["Cl", "1a", 0.189, 0.0174, 0.4626], ["Cl", "1a", 0.2475, 0.6816, 0.6444], ["Cl", "1a", 0.2821, 0.8208, 0.3215], ["Cl", "1a", 0.3832, 0.1588, 0.0905], ["Cl", "1a", 0.3548, 0.3825, 0.8255], ["Cl", "1a", 0.3591, 0.6133, 0.162], ["Cl", "1a", 0.4154, 0.566, 0.5364], ["Cl", "1a", 0.5454, 0.2755, 0.7564], ["Cl", "1a", 0.8067, 0.1489, 0.9267], ["Cl", "1a", 0.7985, 0.1113, 0.5767], ["Cl", "1a", 0.7207, 0.4963, 0.3912], ["Cl", "1a", 0.914, 0.1547, 0.2466], ["Cl", "1a", 0.8429, 0.6852, 0.1002]], "relaxed_in": "r²SCAN+rVV10", "starting_structure": "a calculated one from the Alexandria database"}, "ground_state": {"method": "r²SCAN+rVV10", "program": "our DFT code", "energy_above_hull_meV_per_atom": 108, "magnetic_order": "none"}, "notes_on_the_results": {"notes": ["The basins leave out 3% of the cell, where the density is under 0.001 electrons per bohr³.", "The remaining notes are on the crystal's structure and ground state.", "The crystal's relaxation moved far from the starting structure."]}, "run_times": {"this_property": ["Our DFT code, r²SCAN+rVV10 single point with Bader charges (16 atoms, 90 k-points): 57 s on 16 vCPUs (Intel Xeon)."]}}